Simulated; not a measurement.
{"formula": "Y4RuCl4", "space_group": "C2/c", "property": "relaxed structure and formation energy", "method": {"name": "r²SCAN+rVV10", "program": "dft"}, "notes": ["A learned potential took the relaxation's first steps, and DFT finished it. No distortion of lower symmetry was looked for, except any that an order of spins or orbitals brings, so the crystal may be unstable against one.", "The hull is built from a list of measured and predicted phases of these elements, in the same method. Most of those were relaxed by a learned potential and then loosely by DFT, which in a few left the potential's cell as it was.", "In our tests the cohesive energies of 22 transition metals missed by 0.4 eV per atom on average, and a compound carries its elements' errors in proportion.", "A label such as Y1 counts that element's sites, in the structure's order.", "Our list of phases has no other structure of this formula, so none was compared."], "caution": "Some of these results are doubtful; see the notes after them.", "structure": {"cell": {"a": 12.063, "b": 11.884, "c": 6.5, "beta": 90.32}, "sites": [["Y", "8f", 0.077, 0.1845, 0.4884], ["Y", "8f", 0.1822, 0.0773, 0.0087], ["Ru", "4e", 0, 0.9919, 0.25], ["Cl", "8f", 0.1209, 0.3035, 0.1038], ["Cl", "8f", 0.1956, 0.3845, 0.6035]], "relaxed_in": "r²SCAN+rVV10", "before_relaxation": {"source": "a guess, made by putting other elements into another crystal's structure, and relaxing or resizing it with learned potentials", "space_group": "C2/c", "cell": {"a": 12.16, "b": 12.061, "c": 6.529, "beta": 90.38}, "sites": [["Y", "8f", 0.0774, 0.1828, 0.4891], ["Y", "8f", 0.1809, 0.0773, 0.0105], ["Ru", "4e", 0, 0.9919, 0.25], ["Cl", "8f", 0.1203, 0.299, 0.1025], ["Cl", "8f", 0.1989, 0.3858, 0.5995]]}}, "values": {"formation_energy_eV_per_atom": -1.782, "energy_above_hull_meV_per_atom": 0, "cohesive_energy_eV_per_atom": 5.04, "band_gap_eV": 0.67, "gap_is_direct": false, "least_direct_gap_eV": 0.71, "density_g_per_cm3": 4.27, "volume_Å3_per_atom": 25.88, "magnetic_order": "none", "dimensions_of_bonding": 3, "is_polar": false, "nearest_neighbours_Å": {"Y–Cl": 2.82, "Y–Ru": 2.86}, "neighbours": {"Y1": "4 Cl at 2.84 to 2.93 Å, 2 Ru at 2.86 and 2.91 Å and 4 Y at 3.36 to 3.61 Å", "Y2": "4 Cl (1 at 2.82, 2 at 2.86 and 1 at 2.95 Å), 2 Ru at 2.88 and 2.89 Å and 3 Y (1 at 3.36, 1 at 3.38 and 1 at 3.61 Å)", "Ru": "8 Y at 2.86 to 2.91 Å and 2 Ru at 3.26 Å", "Cl1": "4 Y (1 at 2.84, 2 at 2.86 and 1 at 2.92 Å)", "Cl2": "4 Y at 2.82 to 2.95 Å"}, "lowest_mixture_of_other_formulas": [{"formula": "Y4RuCl5", "space_group": "P4_2/nnm", "share_of_atoms": 0.794, "formation_energy_eV_per_atom": -1.957, "structure_is_by_analogy": true}, {"formula": "Y3Ru", "space_group": "Pnma", "share_of_atoms": 0.127, "formation_energy_eV_per_atom": -0.276, "structure_is_from": "the Materials Project"}, {"formula": "Y2Cl3", "space_group": "C2/m", "share_of_atoms": 0.079, "formation_energy_eV_per_atom": -2.239, "structure_is_from": "the Materials Project"}], "energy_above_that_mixture_meV_per_atom": -16}, "notes_on_the_results": {"notes": ["With a gap as narrow as this crystal's, r²SCAN+rVV10 can put the wrong valley lowest, as it does in Ge.", "Through its 4 Cl, Y1 shares edges with 3 Y, and corners with 6 Y (Y–Cl–Y 72 to 153°). Through its 4 Cl, Y2 shares edges with 2 Y, and corners with 8 Y (Y–Cl–Y 72 to 153°). That count leaves out Ru.", "The formation energy is relative to hcp Y (ferromagnetic in r²SCAN+rVV10, unlike the real metal; the moments lower that metal by about 40 meV per Y atom), hcp Ru and Cl₂ molecules.", "The relaxed crystal is itself among the listed phases, one built by analogy with a form of Y₄OsBr₄.", "No lower state came from starting with parallel or opposed spins.", "The band gap is indirect, from the zone-boundary point k = (0.5, 0.5, 0) to Γ. The least direct gap lies at the zone-boundary point k = (0.5, 0.5, 0). Here k is in the reciprocal axes of the conventional cell.", "At its size, the gap in r²SCAN+rVV10 is typically 20 to 40% too narrow, by our tests, and can be under half the real one."], "on_the_method": {"known_error": "On compounds with a large volume per atom in our tests, it missed measured formation enthalpies by 0.06 eV per atom and volumes by 1.7% on average. Its competing phases and elements may have used any of our builds. Put on one zero, their energies agreed within 0.13 meV per atom in nine of ten, but about one magnetic run in fifty ended in another state."}}, "run_times": {"relaxation_and_ground_state": ["The learned potential PET-MAD, first guess at the structure, which DFT may not use (18 atoms): 11 s on 4 vCPUs (AMD EPYC).", "r²SCAN+rVV10 single point, 4 runs (18 atoms): from 6 s (24 k-points, spin-polarised) to 21 s (30 k-points, spin-polarised, light settings) on 16 vCPUs, summing to 48 s.", "r²SCAN+rVV10 single point (18 atoms, 30 k-points, light settings): 16 s on 4 vCPUs (Intel Xeon).", "r²SCAN+rVV10 relaxation (18 atoms, 48 k-points, 6 steps): 8 s on 16 vCPUs (AMD EPYC).", "r²SCAN+rVV10 single point with band energies, 3 runs (18 atoms, 48 k-points): from 7 s (bands at 15 k-points) to 20 s (bands at 107 k-points) on 16 vCPUs, summing to 45 s.", "Together these used 29 vCPU-minutes."]}}